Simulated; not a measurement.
{"formula": "La8RuRh5", "space_group": "I-4", "property": "plasma frequency and Fermi velocity", "method": {"name": "r²SCAN", "program": "The DFT code and BoltzTraP2 26.3.1", "known_error": "In our tests on 28 metals, its plasma frequencies missed the measured ones by 13% in the median and were mostly too high, most of all in the magnets Fe and FeSn, at 1.7 and 2.6 times the measured."}, "notes": ["BoltzTraP2 interpolated the bands from 1760 irreducible k-points. The sums over the Fermi surface are at 300 K, without spin–orbit coupling. The plasma frequency is Drude's, unscreened. All electrons are taken to have one mean free path λ, which isn't calculated. Correlations that make electrons heavier are left out."], "structure": {"cell": {"a": 8.95, "c": 9.032}, "sites": [["La", "8g", 0.0517, 0.2993, 0.9295], ["La", "8g", 0.0533, 0.1958, 0.321], ["Ru", "2a", 0, 0, 0], ["Rh", "2c", 0, 0.5, 0.25], ["Rh", "8g", 0.1209, 0.2478, 0.6235]], "relaxed_in": "r²SCAN", "starting_structure": "a calculated one from the Alexandria database"}, "values": {"plasma_frequency_eV": 1.96, "rms_fermi_velocity_1e5_m_per_s": 2.87, "resistivity_times_mean_free_path_1e-16_ohm_m2": 41.0, "lowest_plasma_frequency_eV": 1.95, "highest_plasma_frequency_eV": 1.97, "resistivity_times_mean_free_path_along_best_axis_1e-16_ohm_m2": 40.3, "resistivity_times_mean_free_path_along_worst_axis_1e-16_ohm_m2": 42.3}, "ground_state": {"method": "r²SCAN", "program": "dft", "energy_above_hull_meV_per_atom": 22, "magnetic_order": "none"}, "notes_on_the_results": {"notes": ["The plasma frequency is 1.97 eV in the ab plane and 1.95 along c, with a root mean square of 1.96. On their own k-mesh, these sums have 0.46 states per eV and atom at the Fermi level.", "The resistivity times λ is 40.3 × 10⁻¹⁶ Ω m² in the ab plane and 42.3 along c, with a harmonic mean of 41.0."]}, "run_times": {"this_property": ["r²SCAN single point with band energies, 10 runs (14 atoms, 5×5×5 k-mesh): from 18 s (bands at 36 k-points) to 1.8 min (bands at 880 k-points) on 16 vCPUs (AMD EPYC), summing to 10 min.", "BoltzTraP2, band interpolation and Boltzmann transport, 5 runs (14 atoms, 6 bands): from 4 s (36 irreducible k-points) to 23 s (1,760 irreducible k-points) on 4 vCPUs (AMD EPYC), summing to 40 s.", "Together these used 2.8 vCPU-hours."]}}